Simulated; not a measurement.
{"formula": "Hf6IrSe2", "space_group": "P-62m", "property": "optical response and colour of a metal", "method": {"name": "r²SCAN", "program": "dft", "known_error": "In our tests on 21 metals, its reflectance near 633 nm missed the measured one by 4 percentage points in the median, but by 19 to 28 in copper, TiN and AuAl₂, and in an earlier test by 38 in VN."}, "notes": ["The spectrum is that of independent particles, without local fields or spin–orbit coupling. The free electrons' damping isn't calculated, but taken as 0.1 eV. The transitions between bands are smeared by 0.1 eV, and their lifetimes, which would smooth peaks and dips, are left out.", "A reflectance is a flat surface's at normal incidence, and the colour is that of its mirror reflection in daylight. They and ε are means over polarisations. The film is free-standing and has that mean ε, and the sunlight is AM1.5G. The sphere is far smaller than the wavelength, and a value for a range is a mean over photon energy.", "The lowest plasmon is taken as the first energy at which ε₁ rises through zero with an ε₂ under 2, or under 5 if that zero is sharp. The strongest peak of energy loss can lie far higher. Over 8 eV ε₁ often grazes zero, so the plasmon can be many eV wide, and another zero could have counted. Its energy hasn't been tested against measurement."], "values": {"unscreened_plasma_energy_of_free_electrons_eV": 3.55, "least_unscreened_plasma_energy_over_polarisations_eV": 1.81, "polarisation_of_plasmon_and_onset": "along c", "lowest_plasmon_eV": 20.13, "interband_onset_eV": null, "reflectance_percent": {"450 nm": 54, "550 nm": 55, "633 nm": 62, "650 nm": 62}, "permittivity_at_633_nm": {"ε1": -3.7, "ε2": 27}, "interband_ε2": {"0.5 eV": 52, "0.75 eV": 62, "1 eV": 42, "1.25 eV": 26, "1.5 eV": 33, "2 eV": 25, "3 eV": 15, "5 eV": 11}, "plasmonic_quality_−ε1/ε2_at_633_nm": 0.14, "colour_CIELAB": {"L*": 80, "a*": 2, "b*": 2, "C*": 3}, "sunlight_absorbed_by_an_opaque_piece_percent": 40, "daylight_through_a_10_nm_film_percent": 20, "width_of_hyperbolic_range_eV": 0.0, "absorption_of_a_small_sphere_in_water_um2_per_um3": {"400 to 700 nm": 13, "700 to 1350 nm": 3.8}, "mean_interband_ε2_from_800_to_2500_nm": 43}, "structure": {"cell": {"a": 7.516, "c": 3.559}, "sites": [["Hf", "3f", 0.4109, 0, 0], ["Hf", "3g", 0.7434, 0, 0.5], ["Ir", "1a", 0, 0, 0], ["Se", "2d", "1/3", "2/3", 0.5]], "relaxed_in": "r²SCAN", "starting_structure": "a guess, made by putting other elements into a known structure and scaling its cell"}, "ground_state": {"method": "r²SCAN", "program": "dft", "energy_above_hull_meV_per_atom": 140, "magnetic_order": "none"}, "notes_on_the_results": {"notes": ["The free electrons' plasma energy is 3.55 eV (1.8 across c and 5.6 along c). The plasmon is given for light polarised along c, where the crystal conducts best. That polarisation's ε₁ first rises through zero at 1.23 eV, but with an ε₂ of 34 that is too damped to count as a plasmon. The lowest zero that is sharp, or has little loss, is the plasmon at 20.13 eV.", "Up to 8 eV, the mean ε₂ of the transitions between bands has local peaks of 62 at 0.8 eV and 36 at 1.6 eV. For light polarised along c, the ε₂ of the transitions between bands is already over 1 at 0.3 eV, the lowest energy that is looked at, so no onset is given. A clear window, in which it stays under 1 just above the plasmon, is looked for only where the plasmon lies under 5 eV.", "At 633 nm, depending on the polarisation, it reflects 61% across c and 63% along c, a contrast of 3 points by the unrounded values.", "The absorption of a small sphere of it in water has no strong, clear peak between 0.5 and 5 eV, but rises to 47 μm² per μm³ by 5 eV. The sphere's plasmon needs ε₁ near −3.5 and a small ε₂.", "From 0.3 eV, the lowest energy that is looked at, to 0.88 eV, ε₁ is negative for one polarisation and positive for another, and that is the widest of several such stretches. But to count as hyperbolic it has to be larger in size than ε₂ in both, and no such range is 0.05 eV wide. Within that stretch it comes nearest at 0.34 eV, where ε is 53 + 61i across c and −190 + 115i along c."]}, "run_times": {"this_property": ["r²SCAN single point with independent-particle optics (9 atoms, 432 k-points, 190 bands, k·p interpolation between the k-points): 4.3 min on 4 vCPUs (Intel Xeon)."]}}